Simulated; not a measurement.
{"formula": "TlGaP4O12", "space_group": "C2/m", "property": "relaxed structure and formation energy", "method": {"name": "r²SCAN", "program": "our DFT code", "known_error": "On oxides and halides in our tests, it missed measured formation enthalpies by 0.07 eV per atom and volumes by 1% on average. Its competing phases and elements may have used any of our builds. Put on one zero, their energies agreed within 0.13 meV per atom in nine of ten, but about one magnetic run in fifty ended in another state."}, "notes": ["A learned potential took the relaxation's first steps, and DFT finished it. No distortion of lower symmetry was looked for, except any that an order of spins or orbitals brings, so the crystal may be unstable against one.", "The values with spin–orbit coupling rest on a further run, with no atom moved. All the others leave it out. In our tests on six compounds, our DFT code and VASP differed by 0.01 eV per atom on average in the coupling's effect on the formation energy.", "The hull is built from a list of measured and predicted phases of these elements, in the same method. Most of those were relaxed by a learned potential and then loosely by DFT, which in a few left the potential's cell as it was.", "Without spin–orbit coupling, which lowers free atoms of Tl, Pb, Bi and Po, the cohesive energy is too high.", "A label such as P1 counts that element's sites, in the structure's order.", "Our list of phases has no other structure of this formula, so none was compared.", "The gap in r²SCAN is typically 20 to 30% too narrow, by our tests.", "With spin–orbit coupling a gap in r²SCAN is usually too narrow, so it needn't be nearer the real one than the gap without."], "structure": {"cell": {"a": 16.913, "b": 12.421, "c": 5.141, "beta": 101.56}, "sites": [["Tl", "4i", 0.0938, 0, 0.7442], ["Ga", "4e", 0.25, 0.25, 0], ["P", "8j", 0.0781, 0.2275, 0.1625], ["P", "8j", 0.1922, 0.3805, 0.4694], ["O", "4g", 0, 0.2886, 0], ["O", "4i", 0.3364, 0, 0.6096], ["O", "8j", 0.0557, 0.1284, 0.2868], ["O", "8j", 0.1094, 0.3188, 0.3813], ["O", "8j", 0.1374, 0.2196, 0.9803], ["O", "8j", 0.2194, 0.3745, 0.7634], ["O", "8j", 0.2477, 0.1541, 0.6927]], "relaxed_in": "r²SCAN", "before_relaxation": {"source": "a guess, made by putting other elements into another crystal's structure, and relaxing or resizing it with learned potentials", "space_group": "C2/m", "cell": {"a": 16.921, "b": 12.421, "c": 5.171, "beta": 101.27}, "sites": [["Tl", "4i", 0.0917, 0, 0.7554], ["Ga", "4e", 0.25, 0.25, 0], ["P", "8j", 0.0781, 0.2272, 0.1615], ["P", "8j", 0.1918, 0.3803, 0.4668], ["O", "4g", 0, 0.288, 0], ["O", "4i", 0.3375, 0, 0.6087], ["O", "8j", 0.0561, 0.1269, 0.2818], ["O", "8j", 0.1093, 0.3174, 0.3815], ["O", "8j", 0.1375, 0.2201, 0.9795], ["O", "8j", 0.2198, 0.3735, 0.7582], ["O", "8j", 0.2484, 0.1528, 0.698]]}}, "values": {"formation_energy_eV_per_atom": -2.211, "energy_above_hull_meV_per_atom": 0, "cohesive_energy_eV_per_atom": 5.13, "band_gap_eV": 5.55, "gap_is_direct": false, "least_direct_gap_eV": 5.57, "density_g_per_cm3": 3.7, "volume_Å3_per_atom": 14.69, "magnetic_order": "none", "formation_energy_with_spin_orbit_eV_per_atom": -2.199, "band_gap_with_spin_orbit_eV": 5.39, "least_direct_gap_with_spin_orbit_eV": 5.41, "dimensions_of_bonding": 3, "is_polar": false, "nearest_neighbours_Å": {"P–O": 1.47, "Ga–O": 1.92, "Tl–O": 2.81}, "neighbours": {"Tl": "8 O at 2.81 to 3.28 Å [2 more O at 3.38 Å]", "Ga": "6 O (2 at 1.92 and 4 at 1.97 Å) [GaO₆ octahedron]", "P1 and P2": "4 O at 1.47 to 1.61 Å", "O1, O2 and O4": "2 P at 1.58 to 1.61 Å (124 to 138° apart)", "O3": "1 P at 1.47 Å and 2 Tl at 2.81 and 2.97 Å", "O5 and O7": "1 P at 1.50 to 1.51 Å, 1 Ga at 1.92 to 1.97 Å (P–O–Ga 135 to 137°) and 1 Tl at 3.02 to 3.28 Å", "O6": "1 P at 1.49 Å and 1 Ga at 1.97 Å (P–O–Ga 131°)"}, "shortest_distances_of_other_pairs_Å": {"Tl–P": 3.59, "Tl–Tl": 3.63}, "lowest_mixture_of_other_formulas": [{"formula": "GaP3O9", "space_group": "Cc", "share_of_atoms": 0.722, "formation_energy_eV_per_atom": -2.287, "structure_is_from": "the Materials Project"}, {"formula": "TlPO3", "space_group": "P-42_1c", "share_of_atoms": 0.278, "formation_energy_eV_per_atom": -1.987, "structure_is_from": "the Materials Project"}], "energy_above_that_mixture_meV_per_atom": -7}, "notes_on_the_results": {"notes": ["Its formula gives only the ratio of its atoms. Judged by their distances, some form P8O24 groups.", "Through its 8 O, Tl shares a face with 1 Tl, edges with 2 Ga, and corners with 8 P. Through its 6 O, Ga shares edges with 2 Tl, and corners with 6 P. Through its 4 O, P1 shares corners with 3 Tl, 1 Ga and 2 P (P–O–P 124 to 134°). Through its 4 O, P2 shares corners with 1 Tl, 2 Ga and 2 P (P–O–P 134 to 138°).", "The formation energy is relative to hcp Tl, α-Ga, black P (measured enthalpies usually start from red P or else from white P, which lies higher) and O₂ molecules.", "The relaxed crystal is itself among the listed phases, one built by analogy with a form of KGaP₄O₁₂.", "No moments survive from a start with parallel spins.", "The band gap is indirect, from Γ to a point near k = (0, 0.43, 0). At their nearest, the two edges' k-points lie 0.22 Å⁻¹ apart. The least direct gap lies at a point near k = (0, 0.41, 0). Here k is in the reciprocal axes of the conventional cell."]}, "run_times": {"relaxation_and_ground_state": ["The learned potential PET-MAD, first guess at the structure, which DFT may not use (36 atoms): 14 s on 4 vCPUs (AMD EPYC).", "Our DFT code, r²SCAN single point (36 atoms, 24 k-points, spin-polarised): 34 s on 16 vCPUs (Intel Xeon).", "Our DFT code, r²SCAN single point (36 atoms, 12 k-points): 16 s on 4 vCPUs (Intel Xeon).", "Our DFT code, r²SCAN relaxation, 2 runs (36 atoms): 28 s (81 k-points, 2 steps) and 38 s (24 k-points, 8 steps) on 16 vCPUs (Intel Xeon).", "Our DFT code, r²SCAN single point with band energies, 2 runs (36 atoms, 24 k-points): 10 s (bands at 53 k-points) and 11 s (bands at 26 k-points) on 16 vCPUs.", "Our DFT code, r²SCAN+SOC single point with band energies, 2 runs (36 atoms, 12 k-points): 32 s (bands at 11 k-points) and 42 s (with a search for the band edges over many further k-points) on 16 vCPUs (Intel Xeon).", "Together these used 54 vCPU-minutes."]}}